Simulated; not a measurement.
{"formula": "Sr2Zn3In", "space_group": "Fmmm", "property": "electric field gradients and quadrupole couplings", "method": {"name": "r²SCAN", "program": "dft", "known_error": "In our tests on 74 crystals, 83 quadrupole couplings of various elements lay typically 10% from the measured ones, and within 25% four times in five, though small ones can be far off."}, "notes": ["The gradients are for atoms at rest. Vzz is the tensor's principal value of largest size. A coupling is the size of eQVzz/h, for the isotope's tabulated quadrupole moment Q (Stone, IAEA, INDC(NDS)-0833, 2021). A site's number counts its element's sites in the structure's order.", "Spin–orbit coupling is left out, which can move the gradients at and beside In. In our tests it moved some heavy elements' by next to nothing, and Bi's in Bi₂Se₃ by over half."], "caution": "Some of these results are doubtful; see the notes after them.", "values": {"sites": {"Sr1": {"Vzz_1e21_V_per_m2": -1.09, "asymmetry": 0.99, "isotope": "87Sr", "quadrupole_coupling_size_MHz": 8.06, "highest_NQR_line_MHz": 1.23}, "Sr2": {"Vzz_1e21_V_per_m2": 1.84, "asymmetry": 0.26, "isotope": "87Sr", "quadrupole_coupling_size_MHz": 13.6, "highest_NQR_line_MHz": 2.25}, "Zn1": {"Vzz_1e21_V_per_m2": 8.2, "asymmetry": 0.01, "isotope": "67Zn", "quadrupole_coupling_size_MHz": 24.2, "highest_NQR_line_MHz": 7.26}, "Zn2": {"Vzz_1e21_V_per_m2": 7.76, "asymmetry": 0.06, "isotope": "67Zn", "quadrupole_coupling_size_MHz": 22.9, "highest_NQR_line_MHz": 6.86}, "In": {"Vzz_1e21_V_per_m2": 9.03, "asymmetry": 0.13, "Vzz_axis": "along a", "isotope": "115In", "quadrupole_coupling_size_MHz": 169, "highest_NQR_line_MHz": 28.1}}}, "structure": {"cell": {"a": 8.552, "b": 9.265, "c": 16.095}, "sites": [["Sr", "8f", 0.25, 0.25, 0.25], ["Sr", "8g", 0.2417, 0, 0], ["Zn", "8i", 0, 0, 0.1626], ["Zn", "16m", 0, 0.2448, 0.0807], ["In", "8i", 0, 0, 0.3356]], "relaxed_in": "r²SCAN", "starting_structure": "a calculated one from the Alexandria database"}, "ground_state": {"method": "r²SCAN", "program": "dft", "energy_above_hull_meV_per_atom": 30, "magnetic_order": "none"}, "notes_on_the_results": {"notes": ["By Löwdin's projections, In's p orbital along the axis of Vzz holds 0.98 electrons, and the two across it 1.03 each on average. These counts move charge from anions to cations, so they compare only between sites with like neighbours, and to about 0.03 electron. In our tests an imbalance of under 0.2 electron followed the gradient poorly.", "At Sr1, Sr2, Zn1 and Zn2, a coarser mesh of k-points may change the gradient by up to a quarter, or by 0.04 × 10²¹ V/m² where it is small.", "Where the asymmetry is near 1, Vzz's sign and axis say little.", "The remaining notes are on the crystal's structure and ground state.", "Another structure of this formula, one from Alexandria in space group Cm, lies 14 meV per atom below the crystal."]}, "run_times": {"this_property": ["r²SCAN single point with electric field gradients, 2 runs (12 atoms): 16 s (288 k-points) and 24 s (600 k-points) on 16 vCPUs (Intel Xeon).", "r²SCAN single point (12 atoms, 288 k-points): 18 s on 16 vCPUs (AMD EPYC).", "Together these used 15 vCPU-minutes."]}}